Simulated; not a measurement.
{"formula": "Si3N4", "space_group": "Fd-3m", "property": "point defect", "of": {"defect": "Al on Si's site", "site": ["Si", "8a", 0.125, 0.125, 0.125]}, "method": {"name": "DD-RSH-CAM supercell at one k-point, with the atoms held where r²SCAN left them after a search in PBEsol, and corrected for its size", "program": "VASP 6.6.1, with our DFT code for the band gap and the permittivities, and pydefect 0.10.1 for the correction", "known_error": "Four deep acceptors' levels were 0.4 to 1.2 eV deeper than measured."}, "notes": ["VASP then ran DD-RSH-CAM on four of the defect's structures and on the perfect cell, with the atoms held. Those are the states that were stable in r²SCAN or might become so, and the hybrid hasn't tested any other charge. The valence-band top is the perfect cell's highest level, moved by r²SCAN's step from its k-point to the true top, and the gap of 5.4 eV is DD-RSH-CAM's by our DFT code. DD-RSH-CAM's share of exact exchange falls from 100% at short range to 20% at long range, which is the inverse of the crystal's electronic permittivity, and is half way between at 0.3 Å.", "This Al has no valence electron left to give once the defect's charge is −1, so at +1 the further holes are on the host's atoms. Only the nearest neighbours are listed, so longer bonds may be left out.", "The remaining notes are on the crystal's structure and ground state.", "The gap in r²SCAN is typically 20 to 30% too narrow, by our tests."], "caution": "Some of these results are doubtful; see the notes after them.", "structure": {"origin_choice": 2, "cell": {"a": 7.73}, "sites": [["Si", "8a", 0.125, 0.125, 0.125], ["Si", "16d", 0.5, 0.5, 0.5], ["N", "32e", 0.2574, 0.2574, 0.2574]], "relaxed_in": "r²SCAN", "starting_structure": "a calculated one from the Open Quantum Materials Database"}, "values": {"host_band_gap_eV": 5.39, "stable_charges": [1, -1], "further_charges_may_be_stable": true, "transition_levels": [{"charges": "+1/-1", "above_valence_band_eV": 0.59, "below_conduction_band_eV": 4.81}]}, "ground_state": {"method": "r²SCAN", "program": "our DFT code", "energy_above_hull_meV_per_atom": 161, "magnetic_order": "none"}, "notes_on_the_results": {"notes": ["Charges from +1 to −1 were calculated, in a supercell of 84 atoms whose images lie 9.5 Å apart. There, at one mean-value k-point, away from Γ, VASP relaxed ten defect structures with PBEsol, and then, with r²SCAN, the best at each charge that the defect held. A relaxation stops, often at its first step in the second functional, once it is predicted to gain under 4 meV more in the first or 8 meV in the second, and that gain is counted. One that runs out of steps may have up to 50 meV left. The size correction (after Kumagai and Oba) uses a static permittivity of 12.0. Of two sites it is on the one that is lowest at a charge of −1, by 0.03 eV in PBEsol. Its other charges were started only there, and on another site its levels may differ.", "As the Fermi level rises through the gap, the defect's charge goes from +1 to −1. (+1/−1) lies 0.59 eV above the valence-band top and 4.81 eV below the conduction-band bottom. It takes more than one electron at once, but there the charge 0 lies 0.06 eV higher, so near that a negative U isn't shown.", "Counting from the valence-band top, the study from r²SCAN's energies, in HSE06's gap of 4.8 eV, has (+1/0) unsettled at 0.02 eV; (0/−1) at 0.40 eV. That puts (0/−1) 4.35 eV below HSE06's conduction-band bottom. That study's energy at a charge of 0 isn't plain r²SCAN's, whose self-interaction tends to spread a carrier. The trapped hole's energy is taken from its orbital, as calculated in the same structure without that carrier.", "At a charge of −1, it has 4 N at 1.86 Å, where Si had 4 N at 1.77 Å. At a charge of +1, it has 4 N at 1.83 to 1.87 Å, where Si had 4 N at 1.77 Å, and two N have formed a bond of 1.66 Å.", "At a charge of 0, DD-RSH-CAM leaves a force of 1.0 eV/Å, net of any in the perfect cell, on an atom of a localised state that misses being stable by 0.06 eV, so that state might gain up to some tenths of an eV by relaxing. With self-interaction taken out, the study in r²SCAN traps a hole 0.40 eV from the valence-band top, at a charge of 0. Methods can differ by half an eV or more on such a carrier, even on one structure.", "These further numbers aren't settled. Another state at a charge of 0 isn't counted, since a carrier has a wide orbital, which in so small a cell gains too much by exchange with itself. If it is counted, then by DD-RSH-CAM's own states, at +1, 0 and −1, (+1/0) lies 0.50 eV above the valence-band top, and (0/−1) lies 0.67 eV above the valence-band top. The energy of so spread a hole depends on the cell. At its one k-point, the perfect crystal's highest filled level lies 0.01 eV below the valence-band top, and the hole gains up to 0.41 eV by exchange with itself.", "The remaining notes are on the crystal's structure and ground state.", "The crystal lies 161 meV per atom above another structure of this formula, a measured one (COD 2102550) in space group P6_3/m."]}, "run_times": {"this_property": ["Our DFT code, r²SCAN DFPT permittivity and Born charges with their ground state (14 atoms, 5×5×5 k-mesh, further k-points of its own for the field's response): 9 s on 4 vCPUs (AMD EPYC).", "Our DFT code, RPA@r²SCAN dielectric matrix at one q-point with its ground state (14 atoms, 4 k-points, 1,037 empty bands, 150 eV screening cutoff): 7 s on 16 vCPUs (AMD EPYC).", "Our DFT code, DD-RSH-CAM single point (14 atoms, 4×4×4 k-mesh): 6 s on 16 vCPUs (AMD EPYC).", "Our DFT code, DD-RSH-CAM's screened stand-in single point with band energies (14 atoms, 4×4×4 k-mesh, bands at 1 k-point): 18 s on 16 vCPUs (Intel Xeon).", "Our DFT code, r²SCAN single point (14 atoms, 5×5×5 k-mesh): 6 s on 4 vCPUs (AMD EPYC).", "Our DFT code, HSE06 single point with band energies (14 atoms, 4×4×4 k-mesh, bands at 1 k-point): 15 s on 16 vCPUs (AMD EPYC).", "Our DFT code, r²SCAN single point with band energies (14 atoms, 6×6×6 k-mesh, bands at 4 k-points): 5 s on 4 vCPUs (AMD EPYC).", "Our DFT code, r²SCAN DFPT Γ-point phonons, permittivity and Born charges with their ground state (14 atoms, 5×5×5 k-mesh, further k-points of its own for the field's response): 12 s on 16 vCPUs (AMD EPYC).", "pydefect, finite-size charge corrections, 14 runs: 2 to 3 s each on 4 vCPUs, summing to 31 s.", "Its runs, timed or not, include those on the perfect crystal, and the semilocal search for the defect's structures."]}}